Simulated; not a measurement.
{"formula": "Nb6MnFe", "space_group": "I4/mmm", "property": "relaxed structure and formation energy", "method": {"name": "r²SCAN", "program": "dft", "known_error": "On magnetic metals in our tests, it missed measured formation enthalpies by 0.08 eV per atom and volumes by 2% on average. Its competing phases and elements may have used any of our builds. Put on one zero, their energies agreed within 0.13 meV per atom in nine of ten, but about one magnetic run in fifty ended in another state."}, "notes": ["A learned potential took the relaxation's first steps, and DFT finished it. No distortion of lower symmetry was looked for, except any that an order of spins or orbitals brings, so the crystal may be unstable against one.", "The hull is built from a list of measured and predicted phases of these elements, in the same method. Most of those were relaxed by a learned potential and then loosely by DFT, which in a few left the potential's cell as it was.", "In our tests the cohesive energies of 22 transition metals missed by 0.4 eV per atom on average, and a compound carries its elements' errors in proportion.", "The states at the Fermi level are averaged over about 0.1 eV.", "A label such as Nb1 counts that element's sites, in the structure's order.", "The formation energy is relative to bcc Nb, antiferromagnetic δ-Mn (lower in r²SCAN than its usual form) and ferromagnetic bcc Fe.", "Our list of phases has no other structure of this formula, so none was compared.", "r²SCAN puts the magnetic metals Cr, Fe and Co too low in energy beside many of their compounds, so one that has been made can seem unstable, most of all where that element is among its competing phases. In our tests, the formation energies of CoSb, Co₂P, Zr₂Co, HfCo₂, FeGe, FeSi and Cr₃Si lay about 0.1 to 0.2 eV per atom above measured ones, but those of Pt's alloys with Cr or Fe (CrPt₃, FePt, FePt₃ and Fe₃Pt) lay about as far below.", "r²SCAN can give a metal moments that are too large, or that the real one lacks, and can choose the wrong order."], "values": {"formation_energy_eV_per_atom": 0.051, "energy_above_hull_meV_per_atom": 73, "cohesive_energy_eV_per_atom": 5.76, "band_gap_eV": 0.0, "states_at_fermi_level_per_eV_per_atom": 0.9, "unenhanced_sommerfeld_coefficient_mJ_per_K2_per_mol_of_atoms": 2.13, "density_g_per_cm3": 8.33, "volume_Å3_per_atom": 16.65, "magnetic_order": "antiferromagnetic", "kind_of_order_is_decided_in_this_method": true, "net_moment_μB_per_formula_unit": 0.0, "dimensions_of_bonding": 3, "is_polar": false, "nearest_neighbours_Å": {"Nb–Fe": 2.75, "Nb–Mn": 2.75, "Nb–Nb": 2.8}, "neighbours": {"Nb1": "12 Nb (4 at 2.80, 4 at 2.84 and 4 at 3.23 Å), 1 Mn at 3.16 Å and 1 Fe at 3.22 Å", "Nb2": "2 Mn at 2.75 Å, 2 Fe at 2.75 Å and 10 Nb at 2.80 to 3.31 Å", "Mn": "10 Nb (8 at 2.75 and 2 at 3.16 Å) and 4 Fe at 3.23 Å", "Fe": "10 Nb (8 at 2.75 and 2 at 3.22 Å) and 4 Mn at 3.23 Å"}, "lowest_mixture_of_other_formulas": [{"formula": "Nb", "share_of_atoms": 0.672}, {"formula": "NbMnFe4", "space_group": "F-43m", "share_of_atoms": 0.188, "formation_energy_eV_per_atom": -0.086, "structure_is_from": "Alexandria"}, {"formula": "NbMn2", "space_group": "Ama2", "share_of_atoms": 0.141, "formation_energy_eV_per_atom": -0.037}], "energy_above_that_mixture_meV_per_atom": 73}, "structure": {"cell": {"a": 4.568, "c": 12.764}, "sites": [["Nb", "4e", 0, 0, 0.2475], ["Nb", "8g", 0, 0.5, 0.1205], ["Mn", "2a", 0, 0, 0], ["Fe", "2b", 0, 0, 0.5]], "relaxed_in": "r²SCAN", "before_relaxation": {"source": "a calculated one from the Alexandria database", "space_group": "I4/mmm", "cell": {"a": 4.522, "c": 12.886}, "sites": [["Nb", "4e", 0, 0, 0.249], ["Nb", "8g", 0, 0.5, 0.1172], ["Mn", "2a", 0, 0, 0], ["Fe", "2b", 0, 0, 0.5]]}}, "run_times": {"relaxation_and_ground_state": ["The learned potential PET-OMat, first guess at the structure, which DFT may not use (8 atoms): 11 s on 4 vCPUs (AMD EPYC).", "r²SCAN single point, 3 runs (8 atoms, spin-polarised): from 19 s (75 k-points) to 37 s (400 k-points, light settings) on 4 vCPUs (AMD EPYC), summing to 85 s.", "r²SCAN relaxation, 4 runs (spin-polarised): from 13 s (8 atoms, 288 k-points, 6 steps) to 21 s (8 atoms, 784 k-points, 5 steps) on 16 vCPUs (AMD EPYC), summing to 72 s.", "r²SCAN single point, 10 runs: from 8 s (8 atoms, 400 k-points, light settings) to 38 s (8 atoms, 784 k-points, spin-polarised) on 4 vCPUs (AMD EPYC), summing to 3.5 min.", "r²SCAN single point, 9 runs (spin-polarised): from 11 s (16 atoms, 196 k-points, light settings) to 43 s (16 atoms, 288 k-points, light settings) on 16 vCPUs (AMD EPYC), summing to 3.3 min.", "r²SCAN single point with band energies (16 atoms, 392 k-points, bands at 103 k-points, spin-polarised): 31 s on 16 vCPUs (AMD EPYC).", "Together these used 1.7 vCPU-hours."]}}